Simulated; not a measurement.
{"formula": "HfZr5Al3", "space_group": "P6_3/mcm", "property": "Bader charges", "method": {"name": "r²SCAN, with Bader's analysis of the density", "program": "our DFT code", "known_error": "In our tests on over 100 crystals, our DFT code's and VASP's mean charges of an element differed by 0.01 e in the median, and by about 0.3 e at most, in perchlorates, where our DFT code's match a calculation with all the electrons."}, "notes": ["Sites are numbered by element in the order of the structure's list, and are given only where an element's atoms differ by 0.05 e or more.", "A Bader charge is not an oxidation state: in a salt it's usually smaller, and in an alloy it also counts how the atoms share the space.", "Our own script averages the atoms' charges, and gives any maximum of the density on a bond between two like atoms of a non-metal or metalloid to those atoms.", "Electrons between the atoms, as in an electride, count as an atom's unless the density has a maximum there.", "The values leave out spin–orbit coupling."], "structure": {"cell": {"a": 8.462, "c": 5.928}, "sites": [["Hf", "2b", 0, 0, 0], ["Zr", "4d", "1/3", "2/3", 0], ["Zr", "6g", 0.3333, 0, 0.25], ["Al", "6g", 0.668, 0, 0.25]], "relaxed_in": "r²SCAN", "starting_structure": "a calculated one from the Alexandria database"}, "values": {"mean_charges_e": {"Hf": 0.46, "Zr": 0.66, "Al": -1.26}, "charges_of_unlike_sites_e": {"Zr1": 0.63, "Zr2": 0.69}, "mean_basin_volumes_Å3": {"Hf": 19.9, "Zr": 18.7, "Al": 23.4}}, "ground_state": {"method": "r²SCAN", "program": "our DFT code", "energy_above_hull_meV_per_atom": 25, "magnetic_order": "none"}, "run_times": {"this_property": ["Our DFT code, r²SCAN single point with Bader charges (18 atoms, 324 k-points): 19 s on 16 vCPUs (AMD EPYC)."]}}